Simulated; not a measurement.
{"formula": "Tl2USnS4", "space_group": "P2/m", "property": "magnetic ground state among collinear orders", "method": {"name": "r²SCAN+rVV10", "program": "dft", "known_error": "On compounds of Ce, Yb and the actinides in our tests, it told rightly whether a magnet has a net moment or is an antiferromagnet in 29 of 41, and gave moments to 30 of 43 that have no magnetic order. Its competing phases and elements may have used any of our builds. Put on one zero, their energies agreed within 0.13 meV per atom in nine of ten, but about one magnetic run in fifty ended in another state."}, "notes": ["The moments are spins alone, and a site's is that within a sphere whose radius is about 0.4 of its atom's shortest bond.", "A label such as S1 counts that element's sites, in the structure's order.", "A partly filled 5f shell has several states in r²SCAN, and a calculation can end in one that is up to 0.1 eV per atom above the lowest, with another gap and another ranking of the magnetic orders.", "The moments on uranium are the spins alone, without the orbital moment, which opposes the spin and is usually as large or larger. The real moments on uranium, and their order, may be quite different, or they may vanish.", "r²SCAN puts the filled 5f levels of uranium too high and the empty ones too low, so the real gap may be much wider than r²SCAN's. The ground state leaves out spin–orbit coupling, which may narrow or close its gap."], "caution": "Some of these results are doubtful; see the notes after them.", "structure": {"cell": {"a": 7.173, "b": 4.105, "c": 7.625, "beta": 107.54}, "sites": [["Tl", "1a", 0, 0, 0], ["Tl", "1e", 0.5, 0.5, 0], ["U", "1f", 0, 0.5, 0.5], ["Sn", "1g", 0.5, 0, 0.5], ["S", "2m", 0.2215, 0, 0.7009], ["S", "2n", 0.2445, 0.5, 0.2973]], "relaxed_in": "r²SCAN+rVV10", "starting_structure": "a calculated one from the Alexandria database"}, "values": {"magnetic_order": "antiferromagnetic", "kind_of_order_is_decided_in_this_method": true, "net_moment_μB_per_formula_unit": 0.0, "site_moments_μB": {"U": [1.92, -1.92], "S1": [0.04, -0.04], "S2": [0.05, -0.05]}, "list_of_orders": [{"order": "the ground state's order (spins opposed in none of the U–U pairs at 4.11 Å, all at 7.17 Å and none at 7.63 Å)", "energy_meV_per_magnetic_atom": -1.2}, {"order": "spins opposed in none of the U–U pairs at 4.11 Å, all at 7.17 Å and all at 7.63 Å", "energy_meV_per_magnetic_atom": -1.1}, {"order": "spins opposed in none of the U–U pairs at 4.11 Å, none at 7.17 Å and all at 7.63 Å", "energy_meV_per_magnetic_atom": -0.5}, {"order": "parallel spins", "energy_meV_per_magnetic_atom": 0}, {"order": "spins opposed in all of the U–U pairs at 4.11 Å, all at 7.17 Å and none at 7.63 Å", "energy_meV_per_magnetic_atom": 11.7}]}, "ground_state": {"method": "r²SCAN+rVV10", "program": "dft", "energy_above_hull_meV_per_atom": 26}, "notes_on_the_results": {"notes": ["By their coarse meshes of k-points, the list's energies can be several meV off.", "Spins are parallel out to 4.11 Å, and opposed in all of the U–U pairs at 7.17 Å and in none at 7.63 Å. The spins form alternating (100) layers, 6.8 Å apart.", "This is the lowest state found from ten collinear starts. The list's distances and energies, per U, are from rougher runs with fewer k-points, on the structure relaxed from parallel spins. With the full k-points, and relaxed only where that promised a gain, this state lies 1.2 meV per U below parallel spins. Relaxing this order promised next to no gain, so its structure is the one to which the parallel start relaxed. The list leaves out further states, from +5.5 up.", "Its bands and formation energy have no values with spin–orbit coupling, since the further runs for that didn't find the crystal's gap again, even without the coupling.", "The sizes of their spin moments in μB with the coupling, and in brackets without it, are: U 1.79 (1.92)."]}}